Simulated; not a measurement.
{"formula": "CsRb3Tl2Br6", "space_group": "C2/m", "property": "Bader charges", "method": {"name": "r²SCAN+rVV10, with Bader's analysis of the density", "program": "our DFT code", "known_error": "In our tests on over 100 crystals, our DFT code's and VASP's mean charges of an element differed by 0.01 e in the median, and by about 0.3 e at most, in perchlorates, where our DFT code's match a calculation with all the electrons."}, "notes": ["A Bader charge is not an oxidation state: in a salt it's usually smaller, and in an alloy it also counts how the atoms share the space.", "Our own script averages the atoms' charges, and gives any maximum of the density on a bond between two like atoms of a non-metal or metalloid to those atoms.", "The values leave out spin–orbit coupling.", "The remaining notes are on the crystal's structure and ground state.", "Without spin–orbit coupling, the gap in r²SCAN+rVV10 of a halide of Tl or Pb is typically about 10% too narrow.", "With spin–orbit coupling a gap in r²SCAN+rVV10 is usually too narrow, so it needn't be nearer the real one than the gap without."], "structure": {"cell": {"a": 21.064, "b": 4.822, "c": 9.684, "beta": 103.62}, "sites": [["Cs", "2a", 0, 0, 0], ["Rb", "2c", 0, 0, 0.5], ["Rb", "4i", 0.3348, 0, 0.1701], ["Tl", "4i", 0.331, 0, 0.664], ["Br", "4i", 0.1687, 0, 0.5777], ["Br", "4i", 0.1716, 0, 0.0906], ["Br", "4i", 0.4968, 0, 0.7359]], "relaxed_in": "r²SCAN+rVV10", "starting_structure": "a calculated one from the Alexandria database"}, "values": {"mean_charges_e": {"Cs": 0.82, "Rb": 0.84, "Tl": 0.68, "Br": -0.78}, "mean_basin_volumes_Å3": {"Cs": 38.9, "Rb": 29.5, "Tl": 34.9, "Br": 45.6}}, "ground_state": {"method": "r²SCAN+rVV10", "program": "our DFT code", "energy_above_hull_meV_per_atom": 29, "magnetic_order": "none"}, "run_times": {"this_property": ["Our DFT code, r²SCAN+rVV10 single point with Bader charges (12 atoms, 96 k-points): 7 s on 16 vCPUs (AMD EPYC)."]}}